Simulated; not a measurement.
{"formula": "Ag2Zn4Ga", "space_group": "C2/m", "property": "orbital make-up of the electronic states", "method": {"name": "r²SCAN, with Löwdin's projections of the states", "program": "our DFT code", "known_error": "In our tests on 61 crystals, our DFT code and VASP agreed within 0.05 eV on a centre and 1 point on a share nine times in ten, but another choice of orbitals often changes a share by 10 to 60% of itself, and typically moves a centre by 0.1 eV, or by 0.3 for an early metal's d and 0.7 for a metal's p."}, "notes": ["Our DFT code projects the states on free atoms' orbitals, made orthogonal by Löwdin's method, and our own script averages over energy, so counts and shares are approximate.", "A shell's centre is the mean energy of the middle 80% of its filled states, over all its element's atoms, and its marks are the means around their 10% and 90% points. Its count includes its share of the bonds, so a formally empty shell has one too.", "In our tests against measurement (in arXiv:1505.05245 and arXiv:2007.11150), r²SCAN put the d states of Zn and Cd 1.6 to 3.2 eV too high.", "Energies are from the Fermi level, and states are counted down to −12 eV, or −17 for Zn 3d, Ga 4s and Ga 4p. A shell may have gaps between its marks, so its centre is a mean and needn't be a level. Weight in a distant band can pull a mark far out, and the centre too.", "Densities of states are of both spins, and are converged to about 5%, except beside narrow peaks and in dips. Those at the Fermi level are averaged over about 0.1 eV, so beside a steep edge they take in its tail."], "caution": "Some of these results are doubtful; see the notes after them.", "values": {"filled_shells": {"Ag 4d": {"electrons_per_atom": 9.8, "centre_eV": -5.6, "lower_mark_eV": -6.9, "upper_mark_eV": -4.6}, "Zn 3d": {"electrons_per_atom": 10.0, "centre_eV": -7.96, "lower_mark_eV": -8.5, "upper_mark_eV": -7.3}, "Ga 4s": {"electrons_per_atom": 1.5, "centre_eV": -7.34, "lower_mark_eV": -10.1, "upper_mark_eV": -2.2}, "Ga 4p": {"electrons_per_atom": 3.4, "centre_eV": -3.93, "lower_mark_eV": -8.0, "upper_mark_eV": -0.9}}, "states_at_the_fermi_level_per_eV_per_atom": 0.23, "mean_states_per_eV_per_atom_in_ranges_from_the_fermi_level": {"−1.5 to 0 eV": 0.25, "−0.3 to 0 eV": 0.23, "0 to 0.3 eV": 0.23, "0 to 1.5 eV": 0.25}, "shares_at_the_fermi_level_percent": {"Ga 4p": 21, "Ag 4d": 5, "Ga 4s": 3, "Zn 3d": 1, "the rest": 70}, "states_at_the_fermi_level_per_eV_per_atom_of_its_element": {"Ag 4d": 0.038, "Zn 3d": 0.006, "Ga 4s": 0.05, "Ga 4p": 0.32}}, "structure": {"cell": {"a": 5.218, "b": 8.432, "c": 5.3, "beta": 105.79}, "sites": [["Ag", "2a", 0, 0, 0], ["Ag", "2d", 0, 0.5, 0.5], ["Zn", "8j", 0.2018, 0.2302, 0.7306], ["Ga", "2b", 0, 0.5, 0]], "relaxed_in": "r²SCAN", "starting_structure": "a calculated one from the Alexandria database"}, "ground_state": {"method": "r²SCAN", "program": "our DFT code", "energy_above_hull_meV_per_atom": 70, "magnetic_order": "none"}, "notes_on_the_results": {"notes": ["Within 1.5 eV of the Fermi level the density of states, per eV and atom and averaged over about 0.1 eV, is highest (0.30) at the lower end of that range. Within 1.5 eV of the Fermi level it is lowest (0.21) at +0.45 eV.", "The rest of the states lies in shells that aren't named, such as most elements' outer s, or in no orbital, as between the atoms. At the Fermi level it is so large that the named shells are a poor description. Most metals' empty p shells aren't projected on, so their neighbours' counts and shares take in part of that weight.", "The remaining notes are on the crystal's structure and ground state.", "The crystal's relaxation began in space group P-1 with 7 atoms in the primitive cell, and ended within 0.03 Å of the higher symmetry of space group C2/m."]}, "run_times": {"this_property": ["Our DFT code, r²SCAN single point with density of states (7 atoms, 448 k-points, 2,925-point k-mesh for the density of states): 73 s on 16 vCPUs (Intel Xeon)."]}}